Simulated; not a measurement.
{"formula": "SnSe", "space_group": "Pnma", "property": "relaxed structure and ground state", "method": {"name": "BLYP", "program": "dft", "in_general": "The crystal is relaxed with density functional theory in a plane-wave PAW code, using BLYP, a GGA functional, with spin. DFT starts from a learned potential's guess (PET-MAD or PET-OMat) where that lies near the starting structure, and from the starting structure too where the guess goes far. A few collinear magnetic orders are tried wherever a moment survives, and the relaxation keeps the starting symmetry unless such an order lowers it. All this is at 0 K, for perfectly ordered crystals, without zero-point energy, spin–orbit coupling, a Hubbard U or long-range dispersion forces."}, "caution": "Some of these results are doubtful; see the notes after them.", "structure": {"cell": {"a": 13.567, "b": 4.265, "c": 5.02}, "sites": [["Sn", "4c", 0.1417, 0.25, 0.1921], ["Se", "4c", 0.343, 0.25, 0.065]], "relaxed_in": "BLYP", "starting_structure": "a calculated one from the Materials Project", "before_relaxation": {"space_group": "Pnma", "cell": {"a": 11.664, "b": 4.126, "c": 4.701}, "sites": [["Sn", "4c", 0.1188, 0.25, 0.1234], ["Se", "4c", 0.3514, 0.25, 0.0092]]}}, "values": {"volume_Å3_per_atom": 36.31, "density_g_per_cm3": 4.52, "formation_energy_eV_per_atom": -0.423, "band_gap_eV": 1.29, "least_direct_gap_eV": 1.29, "magnetic_order": "none"}, "notes_on_the_results": {"notes": ["Relaxed SnSe: space group Pnma, 8 atoms in the primitive cell, 36.31 Å³ per atom, 4.52 g/cm³", "Neighbours: Sn has 3 Se (1 at 2.80 and 2 at 2.85 Å) [SnSe₃ trigonal pyramid]. Se has 3 Sn (1 at 2.80 and 2 at 2.85 Å).", "The strongest bonds, judged by their lengths, form layers, and the shortest contact between those is Sn–Se at 4.23 Å.", "DFT ends in this structure from a learned potential's guess, which lay near the starting structure.", "Formation energy: −0.423 eV per atom, from grey Sn (space group Fd-3m) and trigonal Se (space group P3_121).", "Magnetism: no moments survive from a start with parallel spins.", "Band gap (BLYP): 1.29 eV, direct, at a point near k = (0, 0, 0.39). Here k is in the reciprocal axes of the conventional cell."], "on_the_method": {"caveats": ["Its layers, chains or molecules are all but unbound in this functional, so its volume probably depends on where the relaxation stopped."]}}, "run_times": {"this_calculation": ["BLYP single point (8 atoms, 40 k-points, spin-polarised): 26 s on 4 vCPUs (Intel Xeon).", "BLYP relaxation, 3 runs (8 atoms): from 66 s (140 k-points, 3 steps) to 5.4 min (80 k-points, 25 steps) on 4 vCPUs (Intel Xeon), summing to 8.5 min.", "BLYP single point with band energies, 3 runs (8 atoms, 40 k-points): from 7 s (bands at 26 k-points) to 26 s (bands at 59 k-points) on 4 vCPUs, summing to 45 s.", "Together these used 39 vCPU-minutes."]}}